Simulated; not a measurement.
{"formula": "Pd6Cu5Se", "space_group": "Immm", "property": "Bader charges", "method": {"name": "r²SCAN, with Bader's analysis of the density", "program": "our DFT code", "known_error": "In our tests on over 100 crystals, our DFT code's and VASP's mean charges of an element differed by 0.01 e in the median, and by about 0.3 e at most, in perchlorates, where our DFT code's match a calculation with all the electrons."}, "notes": ["Sites are numbered by element in the order of the structure's list, and are given only where an element's atoms differ by 0.05 e or more.", "A Bader charge is not an oxidation state: in a salt it's usually smaller, and in an alloy it also counts how the atoms share the space.", "Our own script averages the atoms' charges, and gives any maximum of the density on a bond between two like atoms of a non-metal or metalloid to those atoms.", "Electrons between the atoms, as in an electride, count as an atom's unless the density has a maximum there."], "values": {"mean_charges_e": {"Pd": -0.19, "Cu": 0.25, "Se": -0.11}, "charges_of_unlike_sites_e": {"Pd1": -0.15, "Pd2": -0.21}, "mean_basin_volumes_Å3": {"Pd": 15.5, "Cu": 11.2, "Se": 15.2}}, "structure": {"cell": {"a": 4.114, "b": 6.481, "c": 12.349}, "sites": [["Pd", "4g", 0, 0.253, 0], ["Pd", "8l", 0, 0.2432, 0.336], ["Cu", "2b", 0, 0.5, 0.5], ["Cu", "4i", 0, 0, 0.1655], ["Cu", "4j", 0.5, 0, 0.3163], ["Se", "2c", 0.5, 0.5, 0]], "relaxed_in": "r²SCAN", "starting_structure": "a calculated one from the Alexandria database"}, "ground_state": {"method": "r²SCAN", "program": "our DFT code", "energy_above_hull_meV_per_atom": 41, "magnetic_order": "none"}, "run_times": {"this_property": ["Our DFT code, r²SCAN single point with Bader charges (12 atoms, 540 k-points): 97 s on 4 vCPUs (Intel Xeon)."]}}